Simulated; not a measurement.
{"formula": "LiCrBO3", "space_group": "P-1", "property": "Bader charges", "method": {"name": "r²SCAN+U (U = 1 eV on Cr), with Bader's analysis of the density", "program": "our DFT code", "known_error": "In our tests on over 100 crystals, our DFT code's and VASP's mean charges of an element differed by 0.01 e in the median, and by about 0.3 e at most, in perchlorates, where our DFT code's match a calculation with all the electrons."}, "notes": ["A Bader charge is not an oxidation state: in a salt it's usually smaller, and in an alloy it also counts how the atoms share the space.", "Our own script averages the atoms' charges, and gives any maximum of the density on a bond between two like atoms of a non-metal or metalloid to those atoms.", "The remaining notes are on the crystal's structure and ground state.", "In our tests on oxides, the gap in r²SCAN with a U missed measured ones by 0.5 eV on average, and was about as often too wide as too narrow.", "r²SCAN+U can choose the wrong magnetic order, or give one to a crystal that really has none."], "caution": "The crystal's structure or ground state is in some doubt; see the notes after the results.", "values": {"mean_charges_e": {"Li": 0.9, "Cr": 1.47, "B": 2.42, "O": -1.6}, "mean_basin_volumes_Å3": {"Li": 3.0, "Cr": 11.1, "B": 1.4, "O": 14.4}}, "structure": {"cell": {"a": 5.24, "b": 5.24, "c": 5.63, "alpha": 90.98, "beta": 114.83, "gamma": 119.37}, "sites": [["Li", "2i", 0.0377, 0.1101, 0.3028], ["Cr", "2i", 0.3394, 0.7263, 0.2526], ["B", "2i", 0.3184, 0.5791, 0.7438], ["O", "2i", 0.148, 0.6473, 0.8414], ["O", "2i", 0.2546, 0.2915, 0.7068], ["O", "2i", 0.4668, 0.1997, 0.3315]], "relaxed_in": "r²SCAN+U (U = 1 eV on Cr)", "starting_structure": "a calculated one from the Materials Project"}, "ground_state": {"method": "r²SCAN+U", "program": "our DFT code", "energy_above_hull_meV_per_atom": 111, "magnetic_order": "antiferromagnetic"}, "notes_on_the_results": {"notes": ["The remaining notes are on the crystal's structure and ground state.", "Another structure of this formula, one from the Materials Project in space group P-6, lies 9 meV per atom below the crystal.", "The lowest calculated mixture of competing phases rests on the fitted energy of Cr, with which that metal's compounds are usually off by 0.1 eV for each of its atoms, and seldom by over 0.3. Alloys and other metal-rich compounds of Cr are left out in r²SCAN+U, and one of them might lower the mixture."]}, "run_times": {"this_property": ["Our DFT code, r²SCAN+U single point with Bader charges (24 atoms, 168 k-points, spin-polarised): 81 s on 16 vCPUs (Intel Xeon)."]}}